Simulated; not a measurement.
{"formula": "Sc5Sn3Se", "space_group": "P6_3/mcm", "property": "electric field gradients and quadrupole couplings", "method": {"name": "r²SCAN", "program": "dft", "known_error": "In our tests on 74 crystals, 83 quadrupole couplings of various elements lay typically 10% from the measured ones, and within 25% four times in five, though small ones can be far off."}, "notes": ["The gradients are for atoms at rest. Vzz is the tensor's principal value of largest size. A coupling is the size of eQVzz/h, for the isotope's tabulated quadrupole moment Q (Stone, IAEA, INDC(NDS)-0833, 2021). A site's number counts its element's sites in the structure's order.", "Spin–orbit coupling is left out, which can move the gradients at and beside Sn. In our tests it moved some heavy elements' by next to nothing, and Bi's in Bi₂Se₃ by over half."], "caution": "Some of these results are doubtful; see the notes after them.", "structure": {"cell": {"a": 8.566, "c": 6.342}, "sites": [["Sc", "4d", "1/3", "2/3", 0], ["Sc", "6g", 0.2517, 0, 0.25], ["Sn", "6g", 0.6012, 0, 0.25], ["Se", "2b", 0, 0, 0]], "relaxed_in": "r²SCAN", "starting_structure": "a guess, made by putting other elements into another crystal's structure, and relaxing or resizing it with learned potentials"}, "values": {"sites": {"Sc1": {"Vzz_1e21_V_per_m2": -1.05, "asymmetry": 0.0, "Vzz_axis": "along c (towards a neighbouring Sc)", "isotope": "45Sc", "quadrupole_coupling_size_MHz": 5.58, "highest_NQR_line_MHz": 1.2}, "Sc2": {"Vzz_1e21_V_per_m2": 2.09, "asymmetry": 0.43, "Vzz_axis": "along c", "isotope": "45Sc", "quadrupole_coupling_size_MHz": 11.1, "highest_NQR_line_MHz": 2.34}, "Sn": {"Vzz_1e21_V_per_m2": 12.3, "asymmetry": 0.06}, "Se": {"Vzz_1e21_V_per_m2": -5.52, "asymmetry": 0.0}}}, "ground_state": {"method": "r²SCAN", "program": "dft", "energy_above_hull_meV_per_atom": 0, "magnetic_order": "none"}, "notes_on_the_results": {"notes": ["At Sn and Se, a coarser mesh of k-points may change the gradient by up to a quarter, or by 0.04 × 10²¹ V/m² where it is small."]}, "run_times": {"this_property": ["r²SCAN single point with electric field gradients, 2 runs (18 atoms): 13 s (288 k-points) and 20 s (640 k-points) on 16 vCPUs (AMD EPYC)."]}}